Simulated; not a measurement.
{"formula": "Nd(SO4)(OH)", "space_group": "P2_1/c", "property": "point defect", "of": {"defect": "interstitial O"}, "method": {"name": "DD-RSH-CAM supercell at one k-point, with the atoms held where r²SCAN left them after a search in PBEsol, and corrected for its size", "program": "VASP 6.6.1, with our DFT code for the band gap and the permittivities, and pydefect 0.10.1 for the correction"}, "notes": ["Charges from +2 to −2 were calculated, in a supercell of 128 atoms whose images lie 9.6 Å apart. There, at one mean-value k-point, away from Γ, VASP relaxed 17 defect structures with PBEsol, and then, with r²SCAN, the best at each charge that the defect held. A relaxation stops, often at its first step in the second functional, once it is predicted to gain under 4 meV more in the first or 8 meV in the second, and that gain is counted. One that runs out of steps may have up to 50 meV left. The size correction (after Kumagai and Oba) uses a static permittivity of 7.7 to 10.5 by axis.", "VASP then ran DD-RSH-CAM on five of the defect's structures and on the perfect cell, with the atoms held. Those are the states that were stable in r²SCAN or might become so, and the hybrid hasn't tested any other charge. The valence-band top is the perfect cell's highest level, moved by r²SCAN's step from its k-point to the true top, and the gap of 9.6 eV is DD-RSH-CAM's by our DFT code. The 4f electrons of Nd are held in the core, so any band edge, level or trapping that they would bring is left out. DD-RSH-CAM's share of exact exchange falls from 100% at short range to 33% at long range, which is the inverse of the crystal's electronic permittivity, and is half way between at 0.3 Å.", "Each charge's spin was chosen at a k-point that splits degenerate levels, and in PBEsol unless another came close there, so a higher one may be the true one. Only its likeliest places were calculated, so a lower one may have been missed. Only the nearest neighbours are listed, so longer bonds may be left out.", "The remaining notes are on the crystal's structure and ground state.", "Nd is calculated as trivalent, with its 4f electrons held in the core, so their moment and levels are left out. Its PAW file is pslibrary's, regenerated with an added f projector that was set by agreement with VASP.", "The gap in r²SCAN is usually too narrow, but the 4f levels that are left out, above all Pr's and Tb's, can really lie inside a wide gap, and make the real one narrower still."], "caution": "Some of these results are doubtful; see the notes after them.", "values": {"host_band_gap_eV": 9.6, "stable_charges": [2, 1, 0, -2], "transition_levels": [{"charges": "+2/+1", "above_valence_band_eV": 2.44, "below_conduction_band_eV": 7.17}, {"charges": "+1/0", "above_valence_band_eV": 3.58, "below_conduction_band_eV": 6.03}, {"charges": "0/-2", "above_valence_band_eV": 4.92, "below_conduction_band_eV": 4.69}]}, "structure": {"cell": {"a": 4.491, "b": 12.491, "c": 7.043, "beta": 111.34}, "sites": [["Nd", "4e", 0.1642, 0.0644, 0.3019], ["H", "4e", 0.2101, 0.6543, 0.9742], ["S", "4e", 0.4052, 0.1455, 0.8869], ["O", "4e", 0.198, 0.0687, 0.9488], ["O", "4e", 0.2278, 0.2455, 0.8185], ["O", "4e", 0.2363, 0.5852, 0.0413], ["O", "4e", 0.3014, 0.6654, 0.4386], ["O", "4e", 0.4717, 0.0963, 0.7157]], "relaxed_in": "r²SCAN", "starting_structure": "a measured one from the Crystallography Open Database"}, "ground_state": {"method": "r²SCAN", "program": "our DFT code", "energy_above_hull_meV_per_atom": 0, "magnetic_order_without_4f_moments": "none"}, "notes_on_the_results": {"notes": ["As the Fermi level rises through the gap, the defect's charge goes from +2 to +1, then 0, then −2. (+2/+1) lies 2.44 eV above the valence-band top and 7.17 eV below the conduction-band bottom. (+1/0) lies 3.58 eV above the valence-band top and 6.03 eV below the conduction-band bottom. (0/−2) lies 4.92 eV above the valence-band top and 4.69 eV below the conduction-band bottom. It takes more than one electron at once (negative U), and there the charge −1 lies 0.11 eV higher.", "Counting from the valence-band top, the study from r²SCAN's energies, in HSE06's gap of 7.4 eV, has (+2/+1) at 1.06 eV; (+1/0) at 2.13 eV; (0/−1) at 3.50 eV; (−1/−2) at 3.51 eV. That puts (+2/+1) 6.33 eV, (+1/0) 5.26 eV, (0/−1) 3.88 eV and (−1/−2) 3.87 eV below HSE06's conduction-band bottom.", "At a charge of −2, it has 1 S at 1.44 Å and 1 H at 1.55 Å, and one S atom has moved 0.8 Å towards it. At a charge of 0, it has 1 O at 1.46 Å and 1 S at 1.58 Å, and one O atom has moved 0.9 Å away from it. At a charge of +1, with one unpaired electron and 96% of the atoms' spin on two O, it has 1 O at 1.33 Å, and one H atom has moved 1.5 Å away from it. At a charge of +2, with two unpaired electrons and 94% of the atoms' spin on two O, it has 1 O at 1.24 Å, and one H atom has moved 1.6 Å away from it.", "At a charge of +2, DD-RSH-CAM leaves a force of 4.0 eV/Å, net of any in the perfect cell, on an atom, so that state might gain up to some tenths of an eV by relaxing.", "In the study in r²SCAN, the last hole at a charge of +2 is bound hardly more deeply, if at all, than one that traps itself in the perfect crystal, which gains 1.08 eV with its self-interaction avoided. So it may belong or pass to the host, and that charge may not be stable. In our tests on nine oxides of Zn, Cd or main-group metals, DD-RSH-CAM's gap was always wider than the measured one, by 0.7 eV on average. So this gap may be too wide, and levels may lie nearer one edge or both than is given."], "on_the_method": {"known_error": "This sort of defect wasn't checked systematically, but donors' levels deeper than 0.1 eV were 0.4 eV from measured ones on average, and anion vacancies' 0.2 eV."}}, "run_times": {"this_property": ["Our DFT code, r²SCAN DFPT permittivity and Born charges with their ground state (32 atoms, 24 k-points): 2.2 min on 16 vCPUs (Intel Xeon).", "Our DFT code, RPA@r²SCAN dielectric matrix at one q-point with its ground state (32 atoms, 3 k-points, 1,535 empty bands, 150 eV screening cutoff): 63 s on 16 vCPUs (Intel Xeon).", "Our DFT code, DD-RSH-CAM single point (32 atoms, 12 k-points): 96 s on 16 vCPUs (Intel Xeon).", "Our DFT code, DD-RSH-CAM's screened stand-in single point with band energies (32 atoms, 12 k-points, bands at 4 k-points): 3.5 min on 16 vCPUs (Intel Xeon).", "Our DFT code, r²SCAN single point (32 atoms, 24 k-points): 28 s on 4 vCPUs (Intel Xeon).", "Our DFT code, HSE06 single point with band energies (32 atoms, 12 k-points, bands at 4 k-points): 2.2 min on 16 vCPUs (Intel Xeon).", "Our DFT code, r²SCAN single point with band energies (32 atoms, 56 k-points, bands at 4 k-points): 10 s on 16 vCPUs (Intel Xeon).", "Our DFT code, r²SCAN DFPT Γ-point phonons, permittivity and Born charges with their ground state (32 atoms, 24 k-points): 18 min on 16 vCPUs (Intel Xeon).", "pydefect, finite-size charge corrections, 21 runs: 2 to 5 s each on 4 vCPUs, summing to 63 s.", "Its runs, timed or not, include those on the perfect crystal, and the semilocal search for the defect's structures."]}}